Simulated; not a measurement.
{"material": "HfGe on BeTe(001)", "family": "metallic compounds on III–V and II–VI semiconductors", "design": {"semiconductor": "BeTe", "face": "(001)", "contact": "HfGe"}, "name": "HfGe on BeTe(001)", "semiconductor": "BeTe", "semiconductor_face": "(001)", "contact": "HfGe", "contact_structure": "FeB type", "contact_space_group": "Pnma", "spin": "none, so any magnetic order is left out", "terminating_element": null, "segregated_element": null, "method": "Periodic cells of alternating semiconductor and contact, each with two interfaces and its own orientation of the contact, which takes the strain. The learned potential PET-MAD chose each cell's endings and arrangement. Our DFT code then relaxed all but the semiconductor's middle in r²SCAN (PAW, 480 eV). A barrier joins r²SCAN's Fermi level to the bulk's HSE06 band edges through the electrostatic potential in that middle, with spin–orbit coupling in the valence edge. It and the interface energy are means of the cell's two interfaces. The interface energy is against the bulk semiconductor and the strained contact, whose strain energy is the learned potential's, at the chemical potentials given, which are in the middle of any range that is left free, and against the pure element for any added atoms. That with no reservoir has each cell at the potentials that favour it least, of those that the two crystals allow. A relaxation has settled once its forces are under 0.12 eV/Å and the next step promises under 0.03 eV, or once they are under 0.35 eV/Å and two steps have gained under 0.03 eV.", "check_against_measurements": {"summary": "This method failed its comparison with measurements on such contacts. Against 47 published barriers of cleanly laid contacts on III–V crystals, nearly all pure metals and two on an antimony-covered face, it was 0.30 eV off (root mean square), and 0.19 eV too low on average. The difference between two contacts on one crystal was 0.22 eV off, which is worse than the 0.17 eV of predicting none, though the difference between two semiconductors under one metal did beat that. These compounds, the ordered alloys and interface energies are unchecked. So these values are this method's, and aren't known to be a real contact's.", "properties": {}}, "notes": ["with one cell, the barrier is that of the arrangement found, and another search could give a different one", "every interface is clean and at 0 K; the search lets the outer 3 to 4 Å of each crystal mix, which for a reactive metal can take up most or all of the contact, as that may be only 11 Å thick", "the search is short and can miss the lowest arrangement, and the barriers have no image lowering or band bending", "the k-mesh is shifted to leave out the zone's centre, so states at a band's very edge aren't sampled; a negative barrier means that the Fermi level lies in the band, and its size is rough", "VASP supplied the band edges' small steps from the k-mesh to the true extrema, and the spin–orbit shift", "the comparison with measurements above has no II–VI crystal; in a separate one, electron barriers on ZnS, ZnTe and CdTe were nearly 0.4 eV too low"], "caution": "Some of these results are doubtful; see the notes after them.", "electron_barrier_eV": 1.5, "hole_barrier_eV": 0.9, "hse06_band_gap_eV": 2.41, "interface_energy_J_per_m2": 1.07, "interface_energy_with_no_reservoir_J_per_m2": 1.48, "values_are": "means over the cells", "cells_without_a_result": 0, "barrier_standard_error_eV": 0.14, "barrier_standard_error_is": "from the 0.14 eV by which such a contact's cells usually scatter", "chemical_potentials_against_the_elements_eV": {"Be": -0.47, "Te": -0.47, "Hf": -0.69, "Ge": -0.69}, "cells": [{"contact_face": "(100)", "contact_strains_percent": [6.2, -3.5], "area_angstrom2": 64.1, "formula": "Be32Ge24Hf26Te36", "electron_barrier_eV": 1.5, "hole_barrier_eV": 0.9, "interface_energy_J_per_m2": 1.07, "k_mesh": [6, 2, 1], "largest_force_eV_per_angstrom": 0.047, "relaxation_settled": true, "thickest_mixed_layer_angstrom": 0.0, "contact_atoms": 50, "contact_atoms_over_3.6_angstrom_from_the_semiconductors": 42, "structure_from_the_learned_potential": {"lattice_angstrom": [[4.002, 4.002, 0.0], [-8.005, 8.005, 0.0], [-2.612, 2.619, 40.232]], "species": ["Ge", "Ge", "Ge", "Ge", "Ge", "Ge", "Hf", "Hf", "Hf", "Hf", "Te", "Te", "Te", "Te", "Be", "Be", "Be", "Be", "Te", "Te", "Te", "Te", "Be", "Be", "Be", "Be", "Te", "Te", "Te", "Te", "Be", "Be", "Be", "Be", "Te", "Te", "Te", "Te", "Be", "Be", "Be", "Be", "Te", "Te", "Te", "Te", "Be", "Be", "Be", "Be", "Te", "Te", "Te", "Te", "Be", "Be", "Be", "Be", "Te", "Te", "Te", "Te", "Be", "Be", "Be", "Be", "Te", "Te", "Te", "Te", "Be", "Be", "Be", "Be", "Te", "Te", "Te", "Te", "Hf", "Hf", "Hf", "Hf", "Ge", "Ge", "Ge", "Ge", "Ge", "Ge", "Hf", "Hf", "Hf", "Hf", "Hf", "Hf", "Ge", "Ge", "Ge", "Ge", "Ge", "Ge", "Hf", "Hf", "Hf", "Hf", "Hf", "Hf", "Ge", "Ge", "Ge", "Ge", "Ge", "Ge", "Hf", "Hf", "Hf", "Hf", "Hf", "Hf"], "cartesian_positions_angstrom": [[-3.852, 5.622, -15.261], [-1.278, 2.775, -15.135], [-6.492, 8.168, -15.183], [1.598, 2.683, -14.491], [-1.38, 5.689, -14.44], [-4.02, 8.059, -14.371], [-2.025, 9.989, -13.693], [3.345, 4.583, -13.643], [-3.401, 3.515, -13.628], [-0.013, 4.039, -12.966], [-3.992, 10.241, -11.567], [-4.022, 5.771, -11.54], [-0.058, 1.944, -11.118], [0.078, 6.094, -11.095], [-2.004, 10.003, -10.069], [-5.917, 9.983, -9.951], [-2.08, 6.024, -9.934], [-1.982, 2.005, -9.663], [-5.938, 7.976, -8.567], [-2.071, 8.035, -8.559], [2.023, 3.937, -8.441], [-2.009, 4.07, -8.43], [-7.948, 7.985, -7.089], [-0.055, 8.027, -7.09], [-4.006, 8.006, -7.076], [0.008, 4.005, -7.028], [0.004, 1.983, -5.666], [0.0, 6.024, -5.666], [-4.015, 6.01, -5.665], [-3.989, 10.0, -5.665], [-6.004, 6.004, -4.245], [2.001, 2.001, -4.245], [2.001, 6.004, -4.245], [-2.001, 6.004, -4.245], [-6.004, 8.005, -2.83], [2.001, 4.002, -2.83], [-2.001, 4.002, -2.83], [-2.001, 8.005, -2.83], [0.0, 8.005, -1.415], [-4.002, 8.005, -1.415], [0.0, 0.0, -1.415], [0.0, 4.002, -1.415], [-4.002, 6.004, 0.0], [-4.002, 10.006, 0.0], [0.0, 2.001, 0.0], [0.0, 6.004, 0.0], [2.001, 6.004, 1.415], [-2.001, 6.004, 1.415], [-2.001, 10.006, 1.415], [2.001, 2.001, 1.415], [-2.001, 4.002, 2.83], [-2.001, 8.005, 2.83], [-6.004, 8.005, 2.83], [2.001, 4.002, 2.83], [0.0, 0.0, 4.245], [0.0, 4.002, 4.245], [-4.002, 4.002, 4.245], [-4.002, 8.005, 4.245], [-0.007, 2.012, 5.664], [0.005, 5.989, 5.664], [-3.985, 6.001, 5.664], [-4.024, 10.007, 5.665], [-6.006, 6.008, 7.029], [1.999, 5.999, 7.077], [-1.984, 5.944, 7.09], [1.978, 2.058, 7.092], [-1.938, 7.99, 8.428], [-6.074, 8.022, 8.438], [-1.976, 3.928, 8.56], [1.968, 4.064, 8.569], [-4.004, 8.017, 9.66], [0.014, 7.92, 9.937], [-0.027, 0.081, 9.952], [-0.009, 3.998, 10.072], [-3.917, 6.075, 11.09], [-4.067, 9.938, 11.116], [-0.24, 5.98, 11.542], [0.23, 2.007, 11.565], [-5.976, 6.006, 12.961], [-2.508, 6.596, 13.628], [-5.445, 9.358, 13.642], [-0.033, 3.973, 13.697], [-1.966, 2.0, 14.366], [-4.343, 4.621, 14.441], [-7.335, 7.609, 14.487], [2.162, 3.533, 15.179], [-3.241, 8.734, 15.123], [-0.397, 6.157, 15.257], [-5.072, 6.86, 16.042], [0.258, 1.674, 16.134], [-2.277, 4.24, 16.09], [-1.694, 7.63, 17.118], [-4.359, 10.263, 17.098], [1.004, 4.955, 17.213], [-3.794, 5.478, 17.999], [-6.478, 8.137, 17.986], [-1.148, 2.836, 18.099], [-3.901, 8.052, 18.669], [1.459, 2.723, 18.698], [-1.228, 5.439, 18.707], [-2.009, 9.936, 19.568], [3.347, 4.609, 19.583], [0.638, 7.308, 19.608], [-2.692, 6.621, 20.659], [-5.322, 9.268, 20.618], [-0.013, 3.972, 20.643], [-4.576, 4.728, 21.558], [-7.192, 7.401, 21.519], [-1.902, 2.082, 21.526], [-3.149, 8.835, 22.228], [2.215, 3.474, 22.127], [-0.486, 6.152, 22.238], [-5.001, 6.937, 23.107], [0.327, 1.63, 23.017], [-2.36, 4.272, 23.129], [-1.765, 7.559, 24.183], [-4.382, 10.36, 24.136], [1.049, 4.882, 24.09]]}, "structure_relaxed_in_r2scan": {"lattice_angstrom": [[4.002, 4.002, 0.0], [-8.005, 8.005, 0.0], [-2.662, 2.629, 40.25]], "species": ["Ge", "Ge", "Ge", "Ge", "Ge", "Ge", "Hf", "Hf", "Hf", "Hf", "Te", "Te", "Te", "Te", "Be", "Be", "Be", "Be", "Te", "Te", "Te", "Te", "Be", "Be", "Be", "Be", "Te", "Te", "Te", "Te", "Be", "Be", "Be", "Be", "Te", "Te", "Te", "Te", "Be", "Be", "Be", "Be", "Te", "Te", "Te", "Te", "Be", "Be", "Be", "Be", "Te", "Te", "Te", "Te", "Be", "Be", "Be", "Be", "Te", "Te", "Te", "Te", "Be", "Be", "Be", "Be", "Te", "Te", "Te", "Te", "Be", "Be", "Be", "Be", "Te", "Te", "Te", "Te", "Hf", "Hf", "Hf", "Hf", "Ge", "Ge", "Ge", "Ge", "Ge", "Ge", "Hf", "Hf", "Hf", "Hf", "Hf", "Hf", "Ge", "Ge", "Ge", "Ge", "Ge", "Ge", "Hf", "Hf", "Hf", "Hf", "Hf", "Hf", "Ge", "Ge", "Ge", "Ge", "Ge", "Ge", "Hf", "Hf", "Hf", "Hf", "Hf", "Hf"], "cartesian_positions_angstrom": [[-3.798, 5.609, -15.243], [-1.135, 2.838, -15.186], [-6.517, 8.131, -15.135], [1.59, 2.639, -14.535], [-1.35, 5.649, -14.488], [-3.99, 8.064, -14.457], [-2.002, 9.951, -13.67], [3.274, 4.574, -13.655], [-3.312, 3.468, -13.687], [0.04, 4.04, -12.936], [-3.991, 10.179, -11.537], [-4.049, 5.855, -11.5], [-0.073, 1.932, -11.117], [0.069, 6.126, -11.11], [-2.02, 10.012, -10.036], [-5.933, 9.985, -9.941], [-2.082, 6.032, -9.934], [-2.001, 2.012, -9.676], [-5.956, 7.985, -8.538], [-2.068, 8.035, -8.537], [2.01, 3.948, -8.437], [-2.015, 4.07, -8.426], [-7.965, 7.991, -7.085], [-0.051, 8.028, -7.084], [-4.01, 8.008, -7.074], [0.0, 4.007, -7.031], [0.0, 1.99, -5.658], [-0.001, 6.023, -5.658], [-4.015, 6.012, -5.657], [-3.994, 10.005, -5.656], [-6.004, 6.004, -4.245], [2.001, 2.001, -4.245], [2.001, 6.004, -4.245], [-2.001, 6.004, -4.245], [-6.004, 8.005, -2.83], [2.001, 4.002, -2.83], [-2.001, 4.002, -2.83], [-2.001, 8.005, -2.83], [0.0, 8.005, -1.415], [-4.002, 8.005, -1.415], [0.0, 0.0, -1.415], [0.0, 4.002, -1.415], [-4.002, 6.004, 0.0], [-4.002, 10.006, 0.0], [0.0, 2.001, 0.0], [0.0, 6.004, 0.0], [2.001, 6.004, 1.415], [-2.001, 6.004, 1.415], [-2.001, 10.006, 1.415], [2.001, 2.001, 1.415], [-2.001, 4.002, 2.83], [-2.001, 8.005, 2.83], [-6.004, 8.005, 2.83], [2.001, 4.002, 2.83], [0.0, 0.0, 4.245], [0.0, 4.002, 4.245], [-4.002, 4.002, 4.245], [-4.002, 8.005, 4.245], [-0.003, 2.008, 5.656], [0.006, 5.99, 5.656], [-3.984, 6.001, 5.657], [-4.016, 10.005, 5.658], [-6.0, 6.0, 7.031], [2.002, 5.992, 7.073], [-1.98, 5.948, 7.084], [1.985, 2.037, 7.085], [-1.937, 7.987, 8.425], [-6.062, 8.008, 8.437], [-1.974, 3.93, 8.536], [1.978, 4.046, 8.537], [-3.995, 7.999, 9.675], [0.024, 7.917, 9.933], [-0.025, 0.063, 9.941], [0.003, 3.978, 10.035], [-3.884, 6.065, 11.11], [-4.077, 9.925, 11.117], [-0.153, 5.949, 11.501], [0.168, 2.004, 11.535], [-5.97, 6.026, 12.935], [-2.539, 6.675, 13.688], [-5.436, 9.26, 13.654], [-0.058, 3.987, 13.667], [-1.946, 1.994, 14.457], [-4.362, 4.634, 14.486], [-7.37, 7.572, 14.533], [2.122, 3.469, 15.134], [-3.172, 8.851, 15.185], [-0.399, 6.188, 15.243], [-5.041, 6.914, 16.076], [0.275, 1.635, 16.191], [-2.27, 4.305, 16.134], [-1.698, 7.619, 17.147], [-4.395, 10.289, 17.149], [1.0, 4.947, 17.208], [-3.797, 5.501, 18.031], [-6.474, 8.142, 18.039], [-1.146, 2.855, 18.121], [-3.892, 8.076, 18.679], [1.427, 2.719, 18.718], [-1.228, 5.437, 18.715], [-1.998, 9.96, 19.597], [3.329, 4.608, 19.585], [0.64, 7.31, 19.612], [-2.681, 6.642, 20.652], [-5.331, 9.28, 20.637], [-0.028, 3.964, 20.664], [-4.566, 4.747, 21.57], [-7.206, 7.411, 21.534], [-1.918, 2.062, 21.531], [-3.14, 8.844, 22.219], [2.219, 3.49, 22.128], [-0.499, 6.167, 22.21], [-5.026, 6.941, 23.102], [0.309, 1.634, 23.041], [-2.356, 4.244, 23.1], [-1.729, 7.598, 24.173], [-4.339, 10.37, 24.115], [0.998, 4.911, 24.058]]}}], "notes_on_the_results": {"notes": ["in cell 1 the two interfaces together are rich in the semiconductor's anions, as the search could choose among a face's endings and add atoms; a real contact with fewer to draw on could have another barrier", "the search could add or remove atoms at the chemical potentials given, as if from a reservoir, and the interface energy includes what that gained; had the two crystals been their only source, with pure elements left over, the same cells would give 1.48 J/m², or less if those elements reacted in turn"]}, "run_times": ["structure search with the learned potential PET-MAD (118 atoms): 614 s on 16 vCPUs (AMD EPYC).", "r²SCAN relaxation in our DFT code (118 atoms): 133 s on 16 vCPUs (AMD EPYC).", "r²SCAN single point in our DFT code (118 atoms): 794 s on 16 vCPUs (AMD EPYC)."]}